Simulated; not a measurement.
{"formula": "K3La3USe8", "space_group": "R-3m", "property": "band gap", "method": {"name": "HSE06, without phonons or spin–orbit coupling", "program": "dft", "known_error": "We have no test on such magnets, and in our tests on four magnetic dioxides of actinides HSE06 missed the measured gap by 0.3 eV on average."}, "notes": ["Whether the gap is direct is judged in the zone of the magnetic cell, which is twice as large as the crystal's primitive cell and folds its bands.", "Spin–orbit coupling, which is left out, splits a partly filled f shell, and may change this gap markedly.", "The remaining notes are on the crystal's structure and ground state.", "A partly filled 5f shell has several states in r²SCAN, and a calculation can end in one that is up to 0.1 eV per atom above the lowest, with another gap and another ranking of the magnetic orders.", "The ground state's moments on uranium are the spins alone, without the orbital moments that spin–orbit coupling brings. The real moments on uranium, and their order, may be quite different, or they may vanish.", "r²SCAN puts the filled 5f levels of uranium too high and the empty ones too low, so the real gap may be much wider than r²SCAN's.", "r²SCAN+rVV10 can choose the wrong magnetic order, or give one to a crystal that really has none."], "caution": "The crystal's structure or ground state is in some doubt; see the notes after the results.", "structure": {"cell": {"a": 8.739, "c": 22.743}, "sites": [["K", "9d", 0.5, 0, 0.5], ["La", "9e", 0.5, 0, 0], ["U", "3a", 0, 0, 0], ["Se", "6c", 0, 0, 0.2614], ["Se", "18h", 0.1588, 0.8412, 0.0685]], "relaxed_in": "r²SCAN+rVV10", "starting_structure": "a calculated one from the Alexandria database"}, "values": {"band_gap_eV": 2.69, "gap_type": "indirect", "least_direct_gap_eV": 2.72, "band_gap_with_spin_orbit_eV": null}, "ground_state": {"method": "r²SCAN+rVV10", "program": "dft", "energy_above_hull_meV_per_atom": 32, "band_gap_eV": 0.94, "band_gap_with_spin_orbit_eV": 0.84, "magnetic_order": "antiferromagnetic", "kind_of_order_is_decided_in_this_method": false}, "notes_on_the_results": {"notes": ["HSE06 with spin–orbit coupling isn't set up here for magnets. The change that the coupling makes in r²SCAN+rVV10 would leave a gap of 2.59 eV, but what it does to this partly filled shell there needn't hold in HSE06.", "The remaining notes are on the crystal's structure and ground state.", "The ground state's band edges weren't searched for again with spin–orbit coupling, so its gap with that may be too wide."]}, "run_times": {"this_property": ["HSE06 single point with band energies, with its SCF unconverged, 2 runs (30 atoms, 4 k-points, bands at 5 k-points, spin-polarised): 3.1 to 3.2 min each on 32 vCPUs (AMD EPYC).", "PBEsol+U single point, 2 runs (30 atoms, 4 k-points, spin-polarised): 28 s to 9.6 min each on 4 vCPUs (AMD EPYC).", "PBEsol+U search for the lowest filling of the orbitals (30 atoms, 4 k-points, spin-polarised, light settings): 5.0 min on 4 vCPUs (AMD EPYC).", "HSE06 single point with band energies (30 atoms, 4 k-points, bands at 5 k-points, spin-polarised): 21 min on 32 vCPUs (AMD EPYC).", "Together these used 16 vCPU-hours."]}}